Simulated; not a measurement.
{"formula": "VCo2Ir", "space_group": "P4/mmm", "property": "magnetocrystalline anisotropy and orbital moments", "method": {"name": "r²SCAN with spin–orbit coupling, in the projected form, by second variation, summed by tetrahedra, without the spins' canting", "program": "dft", "known_error": "On 20 ferromagnetic metals in our tests, given their measured structures and orders, it had the measured easy direction for 16 and the anisotropy constant within a factor of two for 10, but another order can reverse its sign. r²SCAN has no unique form for spins that can tilt. On 60 random magnets with small cells, in the DFT code but with smearing, older PAW data and coarser k-meshes, the spin–orbit part in its multicollinear form, which we trust less, differed from the projected form's by a median of 21%, and had the other sign for 6."}, "notes": ["In the calculated order, spins are opposed in all of the Co–V pairs at 2.58 Å and in none of the Co–Co pairs at 3.62 Å. The real crystal's pattern can be another.", "The anisotropy is for 0 K, and includes the dipolar energy. We haven't tested the orbital moments against measurements.", "The remaining notes are on the crystal's structure and ground state.", "r²SCAN puts the magnetic metals Cr, Fe and Co too low in energy beside many of their compounds, so one that has been made can seem unstable, most of all where that element is among its competing phases.", "r²SCAN can give a metal moments that are too large, or that the real one lacks, and can choose the wrong order."], "caution": "Some of these results are doubtful; see the notes after them.", "structure": {"cell": {"a": 3.624, "c": 3.666}, "sites": [["V", "1a", 0, 0, 0], ["Co", "2e", 0, 0.5, 0.5], ["Ir", "1c", 0.5, 0.5, 0]], "relaxed_in": "r²SCAN", "starting_structure": "a calculated one from the Alexandria database"}, "values": {"anisotropy_constant_MJ_per_m3": 0.12, "anisotropy_energy_meV_per_magnetic_atom": 0.012, "easy_axis": "c", "direction_is_clear_of_the_k_point_error": false, "spin_magnetisation_T": 0.42, "orbital_moments_μB": {"spins along c": {"V": -0.023, "Co": 0.067, "Ir": 0.043}, "spins along a": {"V": -0.018, "Co": 0.069, "Ir": 0.035}}}, "ground_state": {"method": "r²SCAN", "program": "dft", "energy_above_hull_meV_per_atom": 79, "magnetic_order": "ferrimagnetic"}, "notes_on_the_results": {"notes": ["Spin–orbit coupling is added to the collinear state by second variation. In r²SCAN the spin moments within atomic spheres are V −0.99, Co 1.42, Ir 0.22 μB. The magnetic atoms are taken to be those of V and Co.", "The easy axis comes out as c. Spins at right angles to it, along a, cost 0.0119 meV per magnetic atom more, so K = 0.118 MJ/m³, to within about 0.087 from the k-points and how they are summed. K is too near its error, so which direction is easier isn't settled.", "In meV per magnetic atom, the energy along a less that along c is made of +0.0271 from spin–orbit coupling in second variation with smearing, −0.0017 from removing the smearing and −0.0136 from the dipolar fields between the atoms (without a sample's shape). Half the change in each element's spin–orbit energy is V +0.0306, Co −0.2519, Ir +0.2546. That splits what two elements cause together equally between them, and would add up to the first part if second order were exact.", "Orbital moments are means over a site's atoms, projected on orthogonalised (Löwdin) atomic orbitals, in second variation, and positive where parallel to the atom's spin.", "The anisotropy field 2|K|/M would be 0.70 T and the hardness 0.91, but no field, magnetic hardness or energy product is given as a value, since K's sign isn't settled.", "The elements' parts nearly cancel, so second variation may be far off a self-consistent result.", "The dipolar part is summed over the spin density of the run without spin–orbit coupling. It leaves out each atom's field on itself, taking an atom to be all the points that lie nearest to it. With touching spheres as the atoms, it would be −0.0133 meV per magnetic atom, in place of −0.0136.", "In its projected form, r²SCAN sees the spin density only along the direction that is being tested, so a tilt of the spins away from that direction has no exchange field. Symmetry lets the spins cant when they lie along some of these directions. The projected form leaves out the energy of that canting, which can exceed the whole anisotropy, and reverse its sign.", "The finest k-mesh has 23,328 points. The directions' energies are summed on it by tetrahedra, which have no smearing but converge more slowly with the k-mesh. The density, the spin and orbital moments and the elements' shares have a Gaussian smearing of 0.1 eV. The PAW data and the cutoff, of 627 eV, are the defaults of the DFT code."]}, "run_times": {"this_property": ["r²SCAN single point (4 atoms, 864 k-points, spin-polarised): 40 s on 4 vCPUs (Intel Xeon).", "NumPy and SciPy, dipolar sum over the spin density: 4 s on 4 vCPUs (Intel Xeon).", "r²SCAN single point with force-theorem magnetic anisotropy, continued from the converged state, 2 runs (4 atoms, 864 k-points, spin-polarised): 4.3 min (6,912-point k-mesh for the non-self-consistent bands) and 8.3 min (23,328-point k-mesh for the non-self-consistent bands) on 4 vCPUs (Intel Xeon).", "Together these used 53 vCPU-minutes."]}}